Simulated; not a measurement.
{"material": "amorphous Si₅₉Sr₂₄B₁₇ oxynitride with 54% N", "nominal_atomic_percent": {"B": 7.33, "N": 30.71, "O": 26.16, "Si": 25.44, "Sr": 10.35}, "how_its_cells_were_made": "The learned potential PET-MAD-S 1.6 cooled 6 melts of about 102 atoms (starting temperature 3800 to 4400 K) at 100 to 120 K/ps, with its pressure corrected to DFT's, to 45% of their starting temperature, and then to 300 K in a few ps. VASP, in r²SCAN+rVV10 without spin, then relaxed each glass's atoms and volume at 0 K. Springs kept the hot anions from pairing. So fast a quench leaves more disorder than a real glass has, and the composition may really crystallise or unmix.", "cell": "Number 2 of 6. One cell's values scatter about the glass's.", "atoms_in_the_cell": {"B": 8, "N": 32, "O": 27, "Si": 26, "Sr": 11}, "structure": {"method": "A learned potential's quench, last relaxed in r²SCAN+rVV10 by our DFT code.", "cubic_cell_side_angstrom": 11.01, "positions_angstrom": {"B": [[3.88, 8.88, 4.17], [8.18, 1.76, 6.19], [1.4, 4.25, 1.36], [2.84, 4.93, 3.4], [8.28, 10.15, 5.73], [2.99, 10.68, 4.27], [9.03, 2.69, 8.26], [0.97, 6.44, 3.59]], "N": [[4.02, 2.72, 4.63], [4.06, 8.8, 10.06], [4.94, 0.9, 6.64], [1.79, 5.43, 4.16], [3.45, 10.91, 8.86], [2.35, 0.56, 5.26], [3.94, 6.59, 1.18], [2.91, 4.83, 8.7], [9.37, 9.31, 5.28], [3.76, 4.77, 6.42], [2.93, 2.22, 7.39], [2.47, 9.04, 4.13], [8.8, 8.21, 2.57], [4.44, 10.15, 4.57], [1.79, 4.71, 0.08], [4.33, 5.16, 3.64], [10.18, 3.4, 8.5], [4.73, 4.14, 0.1], [2.49, 9.16, 1.31], [4.05, 0.38, 0.62], [5.76, 4.39, 8.43], [10.83, 7.09, 4.4], [8.6, 0.41, 6.57], [0.14, 9.57, 3.02], [0.32, 5.92, 8.81], [6.49, 6.6, 2.3], [1.21, 7.04, 2.33], [1.04, 0.61, 1.18], [2.62, 4.12, 2.16], [8.02, 2.86, 7.16], [7.19, 9.23, 0.44], [6.91, 9.82, 5.55]], "O": [[4.53, 6.89, 7.92], [2.23, 8.7, 7.63], [4.67, 7.84, 3.72], [2.97, 0.35, 2.95], [8.94, 1.47, 9.02], [4.82, 9.29, 7.18], [5.98, 10.62, 9.67], [2.09, 7.11, 10.32], [8.67, 3.0, 2.41], [8.4, 10.0, 9.01], [6.21, 4.4, 5.69], [8.09, 2.02, 4.82], [7.21, 0.92, 2.56], [7.77, 5.71, 7.43], [10.11, 5.63, 6.53], [8.29, 6.31, 4.48], [10.75, 10.74, 8.21], [1.09, 4.15, 6.79], [7.07, 3.16, 10.5], [9.53, 10.41, 1.03], [9.45, 8.01, 10.78], [10.04, 4.39, 4.19], [4.93, 2.03, 9.33], [0.08, 3.98, 1.78], [6.95, 7.99, 8.95], [9.01, 5.56, 2.04], [9.95, 0.95, 3.09]], "Si": [[9.97, 8.59, 3.88], [9.81, 5.84, 4.97], [8.02, 6.68, 2.86], [4.67, 4.21, 5.08], [2.6, 3.86, 7.31], [8.44, 1.62, 3.3], [4.4, 5.32, 7.95], [10.83, 4.7, 7.73], [4.89, 6.51, 2.71], [4.41, 10.52, 10.26], [1.75, 5.65, 9.61], [3.56, 1.6, 5.81], [3.58, 9.2, 8.32], [9.69, 4.21, 2.62], [8.77, 8.91, 0.92], [7.03, 4.31, 7.17], [5.38, 10.37, 6.02], [10.76, 10.9, 2.02], [7.05, 9.36, 9.77], [3.45, 4.91, 0.77], [4.17, 1.26, 8.13], [9.19, 0.11, 8.14], [2.62, 10.9, 1.4], [1.58, 8.62, 2.68], [5.63, 3.42, 9.88], [3.15, 7.95, 0.26]], "Sr": [[6.41, 9.62, 2.92], [0.76, 10.03, 6.15], [9.36, 7.57, 8.35], [1.38, 2.28, 3.69], [7.69, 1.02, 0.07], [0.96, 1.34, 9.53], [6.23, 6.43, 10.67], [10.81, 6.4, 0.53], [2.09, 6.73, 6.3], [4.86, 2.29, 2.22], [6.41, 7.44, 6.48]]}}, "density": {"method": "The volume that VASP's r²SCAN+rVV10 gave after the learned potential's quench.", "known_error": "It was 4% from the measured density (root mean square) in 45 oxide glasses and dense films.", "g_per_cm3": 3.31}, "thermal_conductivity": {"method": "Calculated by the harmonic theory of Allen and Feldman, in r²SCAN+rVV10 without spin, by our plane-wave PAW DFT code. That relaxed the cell's atoms again at its volume, to 0.003 eV/Å, and found its force constants by perturbation theory, at 500 eV and Γ. They were interpolated to 4×4×4 wavevectors, with the long-ranged forces of the Born charges. A mode's diffusivity sums its couplings to the others by the heat flux, and we gave that sum's delta function a Gaussian's standard deviation of 1.5 meV, which is four spacings of the lower half of the modes. The modes have Bose–Einstein statistics, and the structure is frozen at every temperature. Anharmonicity, the long free paths of sound waves, any electrons' heat and a film's interfaces are left out.", "known_error": "It usually reads low, and it failed its check on films. For about 55 bulk oxide glasses at room temperature, it gave a median 0.8 of the measured value, and 0.65 to 1.1 for eight in ten. About a quarter of those were measured as diffusivities, which we multiplied by our own heat capacities. For 19 oxide and nitride films the median was 0.8 too, but that range was 0.5 to 1.6, and it predicted the changes between one laboratory's films no better than assuming none. In–Zn and In–Ga–Zn oxides read 0.45 to 0.75, and no oxide of Hf or Zr could be checked. Other temperatures are nearly unchecked, and the cold values can be much lower still, as Si₃N₄'s was at 100 K.", "at_300_k_w_per_m_k": 0.793, "along_x_y_and_z_at_300_k_w_per_m_k": [0.812, 0.769, 0.798], "by_temperature_w_per_m_k": {"100 K": 0.358, "150 K": 0.517, "200 K": 0.636, "250 K": 0.725, "300 K": 0.793, "400 K": 0.886, "500 K": 0.944, "600 K": 0.982}}, "dielectric_response": {"method": "Perturbation theory in r²SCAN+rVV10 by our DFT code, on a shifted 2×2×2 mesh, with the ions' part from the harmonic modes at Γ. One soft mode can dominate that part in a cell.", "known_error": "These weren't themselves checked against measurements. In 356 oxide cells both constants were a median 2% above those of a method in VASP, whose static constant erred by about 25% against measured oxides. That one was 1.6 to 1.8 times too high for five of nine films with much La or Zr, and only 0.4 to 0.6 of the four highest measured constants, those of Nb₂O₅, SrTa₂O₆, LaLuO₃ and a bismuth borate.", "electronic_dielectric_constant": 3.32, "static_dielectric_constant": 10.0, "mean_born_charges_e": {"B": 2.04, "N": -2.29, "O": -1.95, "Si": 3.17, "Sr": 2.47}}, "run_times": ["r²SCAN+rVV10 relaxation, perturbation theory with a field and Allen–Feldman sums in our DFT code (104 atoms): 481 s on 16 vCPUs (AMD EPYC)."]}